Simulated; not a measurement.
{"material": "amorphous In₂O₃", "defect": "Ru in place of In", "method": "These results are calculated by density functional theory, in the hybrid HSE06 unless a key names another functional. The film is modelled by 6 periodic cells, with no surface, which were chosen from 8 for a low energy and a wide gap. First the learned potential PET-MAD-S 1.6 quenched them from the melt at about 60 K/ps, with springs to keep hot anions from pairing. r²SCAN then aged each by keeping whichever of over 100 local disturbances lowered it, and r²SCAN+rVV10 relaxed it to zero stress. Plain r²SCAN then relaxed its atoms once more. Each site is a random In atom of a cell. The film only relaxes about the defect, and isn't melted or annealed with it, so an impurity that was there during growth may be bonded otherwise. Our plane-wave PAW DFT code relaxed each charge at fixed volume and spin, first in r²SCAN (500 eV) from distorted starts and from the neighbouring charges' structures, and then in HSE06 (450 eV) from the best of those, at the k-point (¼, ¼, ¼), with Γ too for the band edges. Spin–orbit coupling and zero-point motion are left out. Charged cells have Kumagai and Oba's correction, and vertical levels that of Gake et al., both in our own code, with the film's dielectric constants from perturbation theory in r²SCAN, at Γ in one to three of its cells.", "known_error": "In our tests, mostly on vacancies, H and main-group guests in oxides and nitrides, a site's thermodynamic level in HSE06 moved by 0.05 eV in VASP at the same structures (root mean square), by 0.2 in a cell four times as large, and by 0.2 with 60% more starts, which moved a mean of six sites by 0.1. Most hardly moved, and a few by 1 eV or more. Those starts moved HSE06's vertical levels by 0.4 eV, and formation energies in both HSE06 and r²SCAN by 0.2, apart from two sites in Si₃N₄. Where we compared them, HSE06's gaps of such cells lay from about 1.5 eV under measured ones (SiO₂ and AlN) to about 1 over (Nb₂O₅), so whether a level near an edge is in a real film's gap isn't settled.", "check_against_measurements": "In HSE06, eleven vertical levels in amorphous oxides were 0.9 eV from measured absorption, photoemission and detrapping energies (root mean square), which misses our bar of 0.6, though an absorption also has the attraction that these leave out. The error in a change was 1.2 eV, against 2.1 for predicting none. HSE06's thermodynamic levels in two silicate glasses failed against redox potentials in melts: under 80% of pairs were in order, and changes were worse than predicting none. A melt compensates each charge and these cells don't, and the errors follow the defect's charge, by about 1 eV for each unit.", "definitions": "A level is the Fermi level at which two relaxed charges are equal in energy, whatever barrier lies between them. A vertical level keeps the atoms of its first charge, and has no attraction between electron and hole. Each method's edges are its own highest filled and lowest empty levels of the same cell with nothing added. They can be tail states, and they and the film's own traps can lie on the miscoordinated atoms that a fast quench leaves. U is the level at which a charge gains an electron less that at which it loses one. It is given only at sites where every carrier is on or beside the defect, and the spin on the Ru changes in both steps with no bond between anions made or broken, so its mean needn't be the difference of the mean levels. A carrier counts as spread if under about half of it lies in a sphere of 15 atoms' volume. So small a cell can't hold a shallow, hydrogen-like state. A state with no unpaired electron is spin-restricted. Each method has its own state of each charge, which is the lowest that it found, except that one with a spread carrier has to be 0.7 eV lower to count, and one with a carrier trapped elsewhere 0.5 eV. Charges that weren't tried can be lower, as the film itself can trap further carriers. A bond is any contact within 0.45 Å of the covalent radii's sum that no third atom bridges at over 80°. Formation energies have the Fermi level at the method's own valence edge, and exchange atoms with hcp Ru and tetragonal In. They leave out what the glass itself gained, where undoing the defect shows a gain. If the Ru held all the change, its formal valence would be the charge plus 3. An atom's spin or share is that in its Voronoi cell.", "charges_tried": ["+3", "+2", "+1", "0", "−1"], "site": "1 of 6", "place_angstrom": [2.28, 4.39, 0.65], "bonds_of_the_In_that_was_there_in_r2scan": "O at 2.11, O at 2.13, O at 2.21, O at 2.21, O at 2.26, O at 2.32 Å", "the_host_cells_atoms_by_number_of_bonds_in_r2scan": {"In": {"5": 13, "6": 28, "7": 1}, "O": {"3": 12, "4": 51}}, "structure_before_relaxing_made_from_the_r2scan_host": {"lattice_angstrom": [[11.032, 0.12, -0.12], [0.121, 11.403, -0.137], [-0.122, -0.139, 10.785]], "positions_angstrom": {"In1": [1.84, 6.7, 9.29], "In2": [9.65, 4.87, 6.31], "In3": [7.88, 2.33, 7.94], "In4": [6.54, 10.0, 7.52], "In5": [6.27, 4.1, 5.9], "In6": [9.14, 10.82, 5.7], "In7": [10.49, 5.0, 2.98], "In8": [1.48, 9.78, 8.03], "In9": [4.71, 3.44, 9.56], "In10": [9.07, 2.32, 4.21], "In11": [7.63, 8.54, 10.56], "In12": [1.3, 7.07, 5.53], "In13": [3.9, 9.38, 10.35], "In14": [7.4, 5.58, 8.67], "In15": [5.98, 8.79, 2.44], "In16": [9.4, 11.39, 9.0], "In17": [10.43, 6.89, 0.0], "In18": [6.09, 0.4, -0.04], "In19": [8.51, 10.86, 2.52], "In20": [4.2, 5.75, 4.13], "In21": [5.63, 0.68, 4.68], "In22": [3.38, 11.33, 2.55], "In23": [8.11, 2.72, 0.98], "In24": [0.84, 10.87, 4.02], "In25": [10.73, 3.53, 9.24], "In26": [0.56, 1.65, 6.93], "In27": [2.47, 4.25, 6.71], "In28": [9.64, 7.98, 3.02], "In29": [0.61, 9.61, 0.47], "In30": [5.18, 3.11, 2.17], "In31": [4.46, 6.92, 7.6], "In32": [0.08, 1.75, 1.26], "In33": [7.37, 5.61, 2.56], "In34": [3.83, 9.44, 5.34], "In35": [2.07, 2.82, 3.87], "In36": [2.38, 7.63, 2.38], "In37": [2.73, 0.99, 10.05], "In38": [7.23, 7.51, 5.22], "In39": [3.84, 1.33, 7.13], "In40": [9.63, 8.28, 7.76], "In41": [5.04, 6.34, 0.45], "O42": [11.32, 8.32, 9.04], "O43": [1.25, 2.34, 10.48], "O44": [8.19, 3.18, 5.94], "O45": [7.68, 1.35, 9.94], "O46": [2.03, 0.44, 7.96], "O47": [2.35, 4.81, 4.66], "O48": [10.49, 6.82, 6.45], "O49": [4.59, 5.3, 6.25], "O50": [3.22, 8.25, 8.75], "O51": [1.77, 9.74, 2.3], "O52": [2.76, 11.08, 4.61], "O53": [3.21, 3.07, 8.21], "O54": [5.43, 2.2, 6.05], "O55": [7.74, 0.29, 7.35], "O56": [4.25, 8.27, 1.21], "O57": [9.4, 1.28, 2.34], "O58": [3.17, 7.62, 4.33], "O59": [4.07, -0.02, 0.77], "O60": [2.27, 2.23, 5.83], "O61": [5.77, 9.8, 9.49], "O62": [5.76, 6.7, 9.25], "O63": [0.51, 6.91, 3.53], "O64": [2.31, 6.27, 7.27], "O65": [6.32, 3.76, 8.32], "O66": [4.71, 1.2, 9.24], "O67": [3.56, 5.47, -0.8], "O68": [9.75, 8.83, 0.98], "O69": [7.11, 10.25, 1.09], "O70": [8.75, 7.01, 9.4], "O71": [9.45, 6.16, 1.63], "O72": [8.15, 9.0, 6.35], "O73": [1.39, 7.55, 0.58], "O74": [6.29, 4.51, 0.84], "O75": [9.89, 3.36, 0.29], "O76": [3.86, 2.96, 0.55], "O77": [7.71, 0.51, 4.41], "O78": [5.44, 8.33, 6.4], "O79": [8.49, 3.82, 2.78], "O80": [10.48, 10.32, 7.35], "O81": [6.51, 1.6, 1.68], "O82": [0.45, 3.77, 7.38], "O83": [7.8, 9.0, 3.48], "O84": [1.85, 9.01, 6.16], "O85": [5.81, 4.33, 3.77], "O86": [10.61, 3.81, 4.65], "O87": [10.48, 0.92, 5.24], "O88": [7.49, 5.86, 6.55], "O89": [0.61, 5.17, 10.15], "O90": [10.02, 1.73, 8.23], "O91": [4.06, 1.83, 3.42], "O92": [5.01, 10.98, 6.34], "O93": [8.71, 6.36, 4.12], "O94": [8.34, 9.6, 8.96], "O95": [6.86, 7.3, 1.11], "O96": [2.03, 10.34, 10.03], "O97": [5.9, 6.99, 3.65], "O98": [10.11, 9.96, 3.85], "O99": [1.35, 1.07, 2.79], "O100": [1.04, 3.75, 2.24], "O101": [5.05, 10.3, 3.54], "O102": [3.52, 5.69, 2.01], "O103": [8.98, 4.29, 8.34], "O104": [10.66, 11.5, -0.05], "Ru105": [2.28, 4.39, 0.65]}}, "gap_in_hse06_ev": 2.2, "gap_in_r2scan_ev": 1.18, "levels": [{"charges": "+3/+2", "above_valence_edge_in_hse06_ev": 0.58, "below_conduction_edge_in_hse06_ev": 1.62, "above_valence_edge_in_r2scan_ev": -0.14}, {"charges": "+2/+1", "above_valence_edge_in_hse06_ev": 1.23, "below_conduction_edge_in_hse06_ev": 0.96, "above_valence_edge_in_r2scan_ev": 0.9}, {"charges": "+1/0", "above_valence_edge_in_hse06_ev": 2.57, "below_conduction_edge_in_hse06_ev": -0.37, "above_valence_edge_in_r2scan_ev": 1.74, "notes_on_hse06": ["Here it lies above the conduction edge, so charge 0 is at best metastable."]}, {"charges": "0/−1", "above_valence_edge_in_hse06_ev": 3.54, "below_conduction_edge_in_hse06_ev": -1.34, "above_valence_edge_in_r2scan_ev": 2.56, "notes_on_hse06": ["Here it lies above the conduction edge, so charge −1 is at best metastable."]}], "vertical_levels": [{"from_charge": "+3", "to_charge": "+2", "above_valence_edge_in_hse06_ev": 1.64, "below_conduction_edge_in_hse06_ev": 0.55}, {"from_charge": "+2", "to_charge": "+1", "above_valence_edge_in_hse06_ev": 2.31, "below_conduction_edge_in_hse06_ev": -0.12, "notes_on_hse06": ["Here it lies within the conduction band."]}, {"from_charge": "+1", "to_charge": "+2", "above_valence_edge_in_hse06_ev": 0.54, "below_conduction_edge_in_hse06_ev": 1.65}, {"from_charge": "0", "to_charge": "+1", "above_valence_edge_in_hse06_ev": 1.37, "below_conduction_edge_in_hse06_ev": 0.82}, {"from_charge": "−1", "to_charge": "0", "above_valence_edge_in_hse06_ev": 2.8, "below_conduction_edge_in_hse06_ev": -0.61, "notes_on_hse06": ["Here it lies within the conduction band."]}], "u_by_charge_in_hse06_ev": {"+2": 0.65, "+1": 1.33, "0": 0.97}, "states_in_hse06": [{"charge": "+3", "unpaired_electrons": 2, "carriers": "on or beside the defect", "lowest_of_the_charges_tried_at_fermi_levels": "below 0.58 eV", "formation_energy_in_r2scan_ev": 0.54, "correction_included_in_hse06_ev": 1.04, "bonds_of_the_added_Ru": "O at 1.72, O at 1.75, O at 1.81, O at 2.05, O at 2.09, O at 2.39 Å", "atoms_with_most_spin": [{"atom": "Ru105", "spin": 1.21}, {"atom": "O100", "spin": 0.3, "from_the_added_atom_angstrom": 1.7, "bonds": "Ru at 1.75, In at 2.18 Å"}, {"atom": "O76", "spin": 0.24, "from_the_added_atom_angstrom": 1.7, "bonds": "Ru at 1.72, In at 2.32, In at 2.50 Å"}, {"atom": "O67", "spin": 0.11, "from_the_added_atom_angstrom": 1.8, "bonds": "Ru at 1.81, In at 2.24, In at 2.28 Å"}], "other_minima": [{"uncorrected_energy_over_this_in_hse06_ev": 0.17, "unpaired_electrons": 4, "carriers": "some trapped elsewhere in the film"}, {"uncorrected_energy_over_this_in_hse06_ev": 0.26, "unpaired_electrons": 0}], "unpaired_electrons_tried_in_either_method": [0, 2, 4], "starts": {"HSE06": 3, "r²SCAN": 23}, "largest_force_ev_per_angstrom": 0.047, "relaxed_positions_of_atoms_that_moved_over_0.15_angstrom": {"In1": [1.66, 6.69, 9.24], "In3": [8.03, 2.3, 7.78], "In7": [10.55, 5.34, 3.17], "In8": [1.33, 10.05, 8.01], "In9": [4.94, 3.62, 9.44], "In11": [7.81, 8.43, 10.71], "In12": [1.23, 7.41, 5.65], "In17": [10.4, 6.65, 0.16], "In18": [6.06, 0.39, -0.19], "In19": [8.13, 11.18, 2.33], "In21": [5.7, 0.59, 4.85], "In22": [3.43, 11.18, 2.57], "In23": [8.03, 2.89, 0.6], "In24": [0.64, 11.11, 3.77], "In27": [2.49, 4.31, 6.57], "In28": [9.66, 8.28, 3.18], "In29": [0.55, 9.5, 0.33], "In30": [5.69, 2.91, 2.38], "In32": [0.07, 1.55, 1.22], "In35": [2.61, 2.63, 3.87], "In36": [2.26, 7.79, 2.4], "In39": [3.9, 1.47, 7.23], "In41": [4.77, 6.59, 0.3], "O43": [1.5, 2.53, 10.7], "O45": [7.65, 1.33, 9.78], "O46": [2.01, 0.63, 8.05], "O47": [2.51, 4.6, 4.45], "O49": [4.62, 5.41, 6.13], "O50": [3.55, 7.58, 9.46], "O51": [1.61, 9.86, 2.16], "O52": [2.58, 10.95, 4.49], "O53": [3.43, 3.34, 8.09], "O56": [4.19, 8.44, 1.38], "O57": [9.8, 0.87, 2.6], "O61": [5.49, 10.0, 9.28], "O62": [5.55, 5.94, 9.2], "O63": [0.49, 7.05, 3.6], "O65": [6.51, 3.67, 8.11], "O66": [4.61, 1.47, 9.44], "O67": [3.37, 5.03, -0.5], "O68": [9.77, 8.61, 1.04], "O69": [6.95, 10.11, 0.93], "O71": [9.32, 5.72, 1.57], "O74": [6.16, 3.96, 0.51], "O75": [10.0, 3.14, 0.26], "O76": [3.52, 3.23, 1.62], "O79": [7.99, 3.52, 2.66], "O81": [6.82, 1.34, 1.56], "O83": [7.88, 9.33, 3.35], "O84": [2.27, 8.92, 6.65], "O85": [5.78, 4.49, 3.71], "O86": [10.47, 3.94, 4.56], "O91": [4.42, 1.59, 3.41], "O93": [8.7, 6.56, 4.01], "O95": [6.7, 7.15, 1.05], "O98": [10.51, 9.69, 4.43], "O99": [1.54, 1.3, 2.69], "O100": [1.05, 4.42, 1.95], "O102": [3.38, 5.86, 1.86], "O104": [10.67, 11.42, -0.19], "Ru105": [2.43, 4.33, 0.88]}}, {"charge": "+2", "unpaired_electrons": 3, "carriers": "on or beside the defect", "lowest_of_the_charges_tried_at_fermi_levels": "above 0.58 eV and below 1.23 eV", "formation_energy_in_r2scan_ev": 0.4, "correction_included_in_hse06_ev": 0.46, "bonds_of_the_added_Ru": "O at 1.83, O at 1.89, O at 1.89, O at 1.98, O at 2.09, O at 2.10 Å", "atoms_with_most_spin": [{"atom": "Ru105", "spin": 2.06}, {"atom": "O100", "spin": 0.27, "from_the_added_atom_angstrom": 1.9, "bonds": "Ru at 1.89, In at 2.13, In at 2.52 Å"}, {"atom": "O76", "spin": 0.22, "from_the_added_atom_angstrom": 1.8, "bonds": "Ru at 1.83, In at 2.12, In at 2.23 Å"}, {"atom": "O67", "spin": 0.16, "from_the_added_atom_angstrom": 1.9, "bonds": "Ru at 1.89, In at 2.10, In at 2.12 Å"}], "other_minima": [{"uncorrected_energy_over_this_in_hse06_ev": 0.27, "unpaired_electrons": 1}], "unpaired_electrons_tried_in_either_method": [1, 3], "starts": {"HSE06": 2, "r²SCAN": 21}, "largest_force_ev_per_angstrom": 0.027, "relaxed_positions_of_atoms_that_moved_over_0.15_angstrom": {"In1": [1.65, 6.75, 9.28], "In2": [9.78, 4.91, 6.4], "In3": [7.74, 2.07, 7.61], "In6": [9.17, 10.68, 5.6], "In7": [10.51, 5.15, 3.08], "In8": [1.37, 10.03, 8.0], "In9": [5.04, 3.55, 9.49], "In11": [7.82, 8.53, 10.81], "In12": [1.27, 7.31, 5.64], "In14": [7.57, 5.57, 8.66], "In17": [10.32, 6.24, -0.15], "In19": [8.3, 10.97, 2.35], "In21": [5.78, 0.53, 4.88], "In22": [3.43, 11.18, 2.67], "In23": [8.07, 2.8, 0.67], "In24": [0.62, 11.01, 3.71], "In25": [10.93, 3.39, 9.18], "In26": [0.58, 1.68, 6.76], "In29": [0.46, 9.55, 0.36], "In30": [5.49, 2.82, 2.32], "In35": [2.45, 2.73, 3.76], "In36": [2.12, 7.69, 2.38], "In41": [4.8, 6.51, 0.3], "O42": [11.37, 8.47, 8.95], "O43": [1.52, 2.47, 10.66], "O45": [7.63, 1.26, 9.81], "O46": [1.99, 0.65, 8.04], "O47": [2.52, 4.65, 4.53], "O49": [4.69, 5.36, 6.13], "O50": [3.54, 7.52, 9.52], "O51": [1.63, 9.78, 2.13], "O52": [2.51, 10.83, 4.54], "O53": [3.62, 3.3, 8.01], "O54": [5.75, 2.14, 6.25], "O55": [7.71, 0.08, 7.19], "O56": [4.15, 8.31, 1.41], "O57": [9.81, 0.93, 2.55], "O61": [5.51, 9.92, 9.37], "O62": [5.64, 6.02, 9.18], "O65": [6.74, 3.69, 8.32], "O66": [4.63, 1.42, 9.51], "O67": [3.68, 4.83, -0.36], "O68": [9.57, 9.32, 1.28], "O69": [6.84, 10.09, 1.07], "O70": [8.72, 7.14, 9.56], "O73": [0.93, 7.49, 0.61], "O74": [6.27, 3.95, 0.63], "O75": [9.98, 3.24, 0.19], "O76": [3.46, 3.19, 1.82], "O79": [8.5, 3.71, 2.62], "O81": [6.86, 1.35, 1.67], "O84": [2.29, 8.82, 6.69], "O88": [7.63, 5.83, 6.59], "O89": [0.94, 5.0, 10.25], "O90": [9.94, 1.82, 8.1], "O91": [4.41, 1.54, 3.6], "O94": [8.27, 9.65, 9.1], "O95": [6.7, 7.11, 1.1], "O96": [2.12, 10.23, 9.93], "O98": [10.43, 9.63, 4.31], "O99": [1.55, 1.17, 2.71], "O100": [0.98, 3.96, 2.13], "O101": [5.06, 10.17, 3.73], "O102": [3.15, 5.83, 1.87], "O103": [9.54, 4.89, 8.67], "O104": [10.89, 11.6, -0.3], "Ru105": [2.36, 4.31, 0.89]}}, {"charge": "+1", "unpaired_electrons": 2, "carriers": "on or beside the defect", "lowest_of_the_charges_tried_at_fermi_levels": "above 1.23 eV", "formation_energy_in_r2scan_ev": 1.3, "correction_included_in_hse06_ev": 0.13, "bonds_of_the_added_Ru": "O at 1.81, O at 1.96, O at 2.02, O at 2.09, O at 2.12, O at 2.19 Å", "atoms_with_most_spin": [{"atom": "Ru105", "spin": 1.53}, {"atom": "O76", "spin": 0.24, "from_the_added_atom_angstrom": 1.8, "bonds": "Ru at 1.81, In at 2.16, In at 2.28 Å"}], "other_minima": [{"uncorrected_energy_over_this_in_hse06_ev": 0.98, "unpaired_electrons": 4}], "unpaired_electrons_tried_in_either_method": [0, 2, 4], "starts": {"HSE06": 2, "r²SCAN": 18}, "largest_force_ev_per_angstrom": 0.045, "relaxed_positions_of_atoms_that_moved_over_0.15_angstrom": {"In1": [1.68, 6.67, 9.3], "In3": [7.96, 2.3, 7.75], "In7": [11.14, 5.19, 3.21], "In8": [1.33, 10.02, 7.98], "In9": [4.83, 3.48, 9.46], "In11": [7.81, 8.38, 10.7], "In12": [1.28, 7.36, 5.69], "In17": [10.44, 6.66, 0.24], "In18": [6.03, 0.35, -0.17], "In19": [8.17, 11.14, 2.31], "In21": [5.71, 0.6, 4.82], "In22": [3.45, 11.19, 2.6], "In23": [7.99, 2.83, 0.58], "In24": [0.65, 11.05, 3.74], "In26": [0.55, 1.75, 6.75], "In27": [2.46, 4.3, 6.54], "In28": [9.66, 8.1, 3.17], "In29": [0.54, 9.55, 0.34], "In30": [5.58, 2.93, 2.31], "In33": [7.52, 5.62, 2.72], "In35": [2.49, 2.73, 3.63], "In36": [2.32, 7.78, 2.39], "In38": [7.11, 7.48, 5.38], "In41": [4.85, 6.5, 0.31], "O43": [1.46, 2.49, 10.59], "O45": [7.62, 1.28, 9.76], "O46": [1.96, 0.61, 7.96], "O47": [2.33, 4.73, 4.45], "O49": [4.54, 5.39, 6.14], "O50": [3.51, 7.59, 9.44], "O51": [1.67, 9.8, 2.14], "O52": [2.57, 10.87, 4.52], "O53": [3.38, 3.24, 8.01], "O56": [4.27, 8.37, 1.35], "O57": [9.74, 0.98, 2.53], "O60": [2.31, 2.24, 5.67], "O61": [5.5, 9.97, 9.28], "O62": [5.77, 6.4, 9.21], "O63": [0.58, 7.06, 3.67], "O65": [6.45, 3.71, 8.19], "O66": [4.57, 1.38, 9.41], "O67": [3.61, 5.04, -0.54], "O68": [9.77, 8.67, 1.04], "O69": [6.96, 10.07, 0.92], "O70": [8.86, 6.9, 9.53], "O71": [9.62, 5.95, 1.93], "O74": [6.17, 3.92, 0.44], "O75": [9.9, 3.22, 0.16], "O76": [3.53, 3.23, 1.67], "O79": [7.96, 3.54, 2.61], "O81": [6.77, 1.32, 1.57], "O83": [7.92, 9.28, 3.31], "O84": [2.31, 8.87, 6.67], "O86": [10.38, 3.96, 4.6], "O89": [0.73, 5.07, 10.3], "O91": [4.39, 1.58, 3.46], "O93": [8.62, 6.57, 4.22], "O95": [6.82, 7.05, 1.14], "O98": [10.45, 9.68, 4.33], "O99": [1.55, 1.1, 2.65], "O102": [3.29, 5.86, 1.89], "O104": [10.74, 11.52, -0.2], "Ru105": [2.38, 4.32, 0.81]}}, {"charge": "0", "unpaired_electrons": 1, "carriers": "on or beside the defect", "formation_energy_in_r2scan_ev": 3.04, "bonds_of_the_added_Ru": "O at 1.97, O at 2.08, O at 2.08, O at 2.15, O at 2.16, O at 2.18 Å", "atoms_with_most_spin": [{"atom": "Ru105", "spin": 0.85}], "other_minima": [{"uncorrected_energy_over_this_in_hse06_ev": 0.63, "unpaired_electrons": 3}], "unpaired_electrons_tried_in_either_method": [1, 3, 5], "starts": {"HSE06": 2, "r²SCAN": 19}, "largest_force_ev_per_angstrom": 0.029, "relaxed_positions_of_atoms_that_moved_over_0.15_angstrom": {"O43": [1.35, 2.47, 10.51], "O47": [2.43, 4.71, 4.58], "O62": [5.69, 6.56, 9.23], "O67": [3.52, 5.32, -0.72]}}, {"charge": "−1", "unpaired_electrons": 0, "carriers": "on or beside the defect", "formation_energy_in_r2scan_ev": 5.61, "correction_included_in_hse06_ev": 0.11, "bonds_of_the_added_Ru": "O at 2.03, O at 2.10, O at 2.15, O at 2.16, O at 2.25, O at 2.40 Å", "other_minima": [{"uncorrected_energy_over_this_in_hse06_ev": -0.41, "unpaired_electrons": 2, "carriers": "some away from the defect"}, {"uncorrected_energy_over_this_in_hse06_ev": 0.22, "unpaired_electrons": 4, "carriers": "some away from the defect"}], "unpaired_electrons_tried_in_either_method": [0, 2, 4], "starts": {"HSE06": 3, "r²SCAN": 13}, "largest_force_ev_per_angstrom": 0.016, "relaxed_positions_of_atoms_that_moved_over_0.15_angstrom": {"In35": [2.19, 2.77, 3.76], "O50": [3.24, 8.11, 8.86], "O67": [3.54, 5.29, -0.71], "O84": [1.96, 8.96, 6.28], "Ru105": [2.37, 4.27, 0.7]}}]}